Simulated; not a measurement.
{"formula": "YAl3Cl12", "space_group": "P3_112", "property": "Bader charges", "method": {"name": "r²SCAN+rVV10, with Bader's analysis of the density", "program": "our DFT code", "known_error": "In our tests on over 100 crystals, our DFT code's and VASP's mean charges of an element differed by 0.01 e in the median, and by about 0.3 e at most, in perchlorates, where our DFT code's match a calculation with all the electrons."}, "notes": ["A Bader charge is not an oxidation state: in a salt it's usually smaller, and in an alloy it also counts how the atoms share the space.", "Our own script averages the atoms' charges, and gives any maximum of the density on a bond between two like atoms of a non-metal or metalloid to those atoms.", "The remaining notes are on the crystal's structure and ground state.", "The gap of a halide in r²SCAN+rVV10 is typically 25 to 35% too narrow, by our tests."], "structure": {"cell": {"a": 10.339, "c": 15.325}, "sites": [["Y", "3a", 0.1692, 0.8308, "1/3"], ["Al", "3b", 0.9284, 0.0716, "5/6"], ["Al", "6c", 0.0301, 0.4428, 0.2654], ["Cl", "6c", 0.0094, 0.1754, 0.5144], ["Cl", "6c", 0.0206, 0.4781, 0.6088], ["Cl", "6c", 0.1581, 0.3391, 0.2845], ["Cl", "6c", 0.1613, 0.5035, 0.8042], ["Cl", "6c", 0.2799, 0.13, 0.3851], ["Cl", "6c", 0.5007, 0.1812, 0.8755]], "relaxed_in": "r²SCAN+rVV10", "starting_structure": "a calculated one from the Materials Project"}, "values": {"mean_charges_e": {"Y": 2.19, "Al": 2.46, "Cl": -0.8}, "mean_basin_volumes_Å3": {"Y": 13.9, "Al": 4.6, "Cl": 33.7}}, "ground_state": {"method": "r²SCAN+rVV10", "program": "our DFT code", "energy_above_hull_meV_per_atom": 39, "magnetic_order": "none"}, "notes_on_the_results": {"notes": ["The basins leave out 9% of the cell, where the density is under 0.001 electrons per bohr³."]}, "run_times": {"this_property": ["Our DFT code, r²SCAN+rVV10 single point with Bader charges (48 atoms, 48 k-points): 47 s on 16 vCPUs (AMD EPYC)."]}}